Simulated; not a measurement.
{"series": "Responses to fields and strains: AlN with n Ca on cation sites and n Ti on cation sites, in a cell of 48 formula units, as a film at +2% strain", "what_changes": "the number n", "about": "These values are gathered from the members' own records, and the series may have further members that aren't given here. A pair of members is compared in the methods that have both. The methods disagree on it if two put it in opposite orders, each by more than any stated margin, and it's otherwise too close to tell if one is within that margin. Signs are counted likewise. A percentage is null where the mean size is within the margin. Agreement between methods doesn't show that they're right.", "quantities": [{"quantity": "the wurtzite phase's static permittivity along c", "methods_and_checks": ["DFT, for one domain at 0 K, from structures that the learned potential PET-MAD proposed. Each functional has its own relaxations. Against measurements, the static permittivity of stress-free cells in r²SCAN+rVV10 had errors of −35 to +15% (9 values) in AlN and its alloys."], "members": [{"member": "n = 0 (Al48N48)", "r²SCAN+rVV10": 9.54, "r²SCAN": 9.54, "PBEsol": 10.27, "LDA": 9.99}, {"member": "n = 4 (Al40Ca4Ti4N48)", "r²SCAN+rVV10": 11.89, "r²SCAN": 11.92, "PBEsol": 12.9, "LDA": 12.61}, {"member": "n = 8 (Al32Ca8Ti8N48)", "r²SCAN+rVV10": 13.05, "r²SCAN": 13.2, "PBEsol": 14.12, "LDA": 13.78}], "agreement": {"margin": 0.05, "all methods": {"on_each_member's_sign": {"agree": 3, "disagree": 0}, "on_each_pair's_order": {"agree": 3, "disagree": 0}}, "r²SCAN against r²SCAN+rVV10": {"on_each_member's_sign": {"agree": 3, "disagree": 0}, "on_each_pair's_order": {"agree": 3, "disagree": 0}, "mean_difference": 0.06, "mean_absolute_difference_as_percent_of_the_mean_size": 0.5, "mean_absolute_difference_in_changes_between_members_as_percent_of_their_mean_size": 4.3}, "PBEsol against r²SCAN+rVV10": {"on_each_member's_sign": {"agree": 3, "disagree": 0}, "on_each_pair's_order": {"agree": 3, "disagree": 0}, "mean_difference": 0.937, "mean_absolute_difference_as_percent_of_the_mean_size": 8.1, "mean_absolute_difference_in_changes_between_members_as_percent_of_their_mean_size": 9.7}, "LDA against r²SCAN+rVV10": {"on_each_member's_sign": {"agree": 3, "disagree": 0}, "on_each_pair's_order": {"agree": 3, "disagree": 0}, "mean_difference": 0.633, "mean_absolute_difference_as_percent_of_the_mean_size": 5.5, "mean_absolute_difference_in_changes_between_members_as_percent_of_their_mean_size": 8.0}}}, {"quantity": "the wurtzite phase's e33, in C/m²", "methods_and_checks": ["DFT, for one domain at 0 K, from structures that the learned potential PET-MAD proposed. Each functional has its own relaxations. Against measurements, the constants e of stress-free cells in r²SCAN+rVV10 had errors of −13 to +24% (14 values) in AlN and its alloys."], "members": [{"member": "n = 0 (Al48N48)", "r²SCAN+rVV10": 1.9, "r²SCAN": 1.85, "PBEsol": 2.0, "LDA": 2.07}, {"member": "n = 4 (Al40Ca4Ti4N48)", "r²SCAN+rVV10": 2.18, "r²SCAN": 2.11, "PBEsol": 2.34, "LDA": 2.43}, {"member": "n = 8 (Al32Ca8Ti8N48)", "r²SCAN+rVV10": 1.94, "r²SCAN": 1.83, "PBEsol": 2.11, "LDA": 2.27}], "agreement": {"margin": 0.015, "all methods": {"on_each_member's_sign": {"agree": 3, "disagree": 0}, "on_each_pair's_order": {"agree": 2, "disagree": 1}}, "r²SCAN against r²SCAN+rVV10": {"on_each_member's_sign": {"agree": 3, "disagree": 0}, "on_each_pair's_order": {"agree": 2, "disagree": 1}, "mean_difference": -0.0767, "mean_absolute_difference_as_percent_of_the_mean_size": 3.8, "mean_absolute_difference_in_changes_between_members_as_percent_of_their_mean_size": 21.4}, "PBEsol against r²SCAN+rVV10": {"on_each_member's_sign": {"agree": 3, "disagree": 0}, "on_each_pair's_order": {"agree": 3, "disagree": 0}, "mean_difference": 0.143, "mean_absolute_difference_as_percent_of_the_mean_size": 7.1, "mean_absolute_difference_in_changes_between_members_as_percent_of_their_mean_size": 25.0}, "LDA against r²SCAN+rVV10": {"on_each_member's_sign": {"agree": 3, "disagree": 0}, "on_each_pair's_order": {"agree": 3, "disagree": 0}, "mean_difference": 0.25, "mean_absolute_difference_as_percent_of_the_mean_size": 12.5, "mean_absolute_difference_in_changes_between_members_as_percent_of_their_mean_size": 57.1}}}, {"quantity": "the wurtzite phase's d33 with its plane clamped, in pm/V", "methods_and_checks": ["DFT, for one domain at 0 K, from structures that the learned potential PET-MAD proposed. Each functional has its own relaxations. Against measurements, the constants d of stress-free cells in r²SCAN+rVV10 had errors of −22 to +28% (9 values) in AlN and its alloys."], "members": [{"member": "n = 0 (Al48N48)", "r²SCAN+rVV10": 5.85, "r²SCAN": 5.7, "PBEsol": 6.8, "LDA": 6.71}, {"member": "n = 4 (Al40Ca4Ti4N48)", "r²SCAN+rVV10": 8.79, "r²SCAN": 8.48, "PBEsol": 10.57, "LDA": 10.65}, {"member": "n = 8 (Al32Ca8Ti8N48)", "r²SCAN+rVV10": 9.43, "r²SCAN": 8.88, "PBEsol": 11.55, "LDA": 12.06}], "agreement": {"margin": 0.05, "all methods": {"on_each_member's_sign": {"agree": 3, "disagree": 0}, "on_each_pair's_order": {"agree": 3, "disagree": 0}}, "r²SCAN against r²SCAN+rVV10": {"on_each_member's_sign": {"agree": 3, "disagree": 0}, "on_each_pair's_order": {"agree": 3, "disagree": 0}, "mean_difference": -0.337, "mean_absolute_difference_as_percent_of_the_mean_size": 4.2, "mean_absolute_difference_in_changes_between_members_as_percent_of_their_mean_size": 11.2}, "PBEsol against r²SCAN+rVV10": {"on_each_member's_sign": {"agree": 3, "disagree": 0}, "on_each_pair's_order": {"agree": 3, "disagree": 0}, "mean_difference": 1.62, "mean_absolute_difference_as_percent_of_the_mean_size": 20.1, "mean_absolute_difference_in_changes_between_members_as_percent_of_their_mean_size": 32.7}, "LDA against r²SCAN+rVV10": {"on_each_member's_sign": {"agree": 3, "disagree": 0}, "on_each_pair's_order": {"agree": 3, "disagree": 0}, "mean_difference": 1.78, "mean_absolute_difference_as_percent_of_the_mean_size": 22.2, "mean_absolute_difference_in_changes_between_members_as_percent_of_their_mean_size": 49.4}}}, {"quantity": "the wurtzite phase's thickness coupling kt², in %", "methods_and_checks": ["DFT, for one domain at 0 K, from structures that the learned potential PET-MAD proposed. Each functional has its own relaxations. Against measurements, the coupling of stress-free cells in r²SCAN+rVV10 had errors of −4 to +94% (7 values) in AlN and its alloys."], "members": [{"member": "n = 0 (Al48N48)", "r²SCAN+rVV10": 11.6, "r²SCAN": 11.1, "PBEsol": 13.0, "LDA": 13.6}, {"member": "n = 4 (Al40Ca4Ti4N48)", "r²SCAN+rVV10": 15.4, "r²SCAN": 14.5, "PBEsol": 17.8, "LDA": 18.8}, {"member": "n = 8 (Al32Ca8Ti8N48)", "r²SCAN+rVV10": 13.7, "r²SCAN": 12.2, "PBEsol": 16.3, "LDA": 18.3}], "agreement": {"margin": 0.15, "all methods": {"on_each_member's_sign": {"agree": 3, "disagree": 0}, "on_each_pair's_order": {"agree": 3, "disagree": 0}}, "r²SCAN against r²SCAN+rVV10": {"on_each_member's_sign": {"agree": 3, "disagree": 0}, "on_each_pair's_order": {"agree": 3, "disagree": 0}, "mean_difference": -0.967, "mean_absolute_difference_as_percent_of_the_mean_size": 7.1, "mean_absolute_difference_in_changes_between_members_as_percent_of_their_mean_size": 26.3}, "PBEsol against r²SCAN+rVV10": {"on_each_member's_sign": {"agree": 3, "disagree": 0}, "on_each_pair's_order": {"agree": 3, "disagree": 0}, "mean_difference": 2.13, "mean_absolute_difference_as_percent_of_the_mean_size": 15.7, "mean_absolute_difference_in_changes_between_members_as_percent_of_their_mean_size": 31.6}, "LDA against r²SCAN+rVV10": {"on_each_member's_sign": {"agree": 3, "disagree": 0}, "on_each_pair's_order": {"agree": 3, "disagree": 0}, "mean_difference": 3.33, "mean_absolute_difference_as_percent_of_the_mean_size": 24.6, "mean_absolute_difference_in_changes_between_members_as_percent_of_their_mean_size": 68.4}}}, {"quantity": "the wurtzite phase's C33, in GPa", "methods_and_checks": ["DFT, for one domain at 0 K, from structures that the learned potential PET-MAD proposed. Each functional has its own relaxations. Against measurements, the stiffness of stress-free cells in r²SCAN+rVV10 had errors of −16 to +14% (19 values) in AlN and its alloys."], "members": [{"member": "n = 0 (Al48N48)", "r²SCAN+rVV10": 324.0, "r²SCAN": 325.0, "PBEsol": 295.0, "LDA": 308.0}, {"member": "n = 4 (Al40Ca4Ti4N48)", "r²SCAN+rVV10": 248.0, "r²SCAN": 249.0, "PBEsol": 221.0, "LDA": 229.0}, {"member": "n = 8 (Al32Ca8Ti8N48)", "r²SCAN+rVV10": 205.0, "r²SCAN": 206.0, "PBEsol": 183.0, "LDA": 188.0}], "agreement": {"margin": 1.5, "all methods": {"on_each_member's_sign": {"agree": 3, "disagree": 0}, "on_each_pair's_order": {"agree": 3, "disagree": 0}}, "r²SCAN against r²SCAN+rVV10": {"on_each_member's_sign": {"agree": 3, "disagree": 0}, "on_each_pair's_order": {"agree": 3, "disagree": 0}, "mean_difference": 1.0, "mean_absolute_difference_as_percent_of_the_mean_size": 0.4, "mean_absolute_difference_in_changes_between_members_as_percent_of_their_mean_size": 0.0}, "PBEsol against r²SCAN+rVV10": {"on_each_member's_sign": {"agree": 3, "disagree": 0}, "on_each_pair's_order": {"agree": 3, "disagree": 0}, "mean_difference": -26.0, "mean_absolute_difference_as_percent_of_the_mean_size": 10.0, "mean_absolute_difference_in_changes_between_members_as_percent_of_their_mean_size": 5.9}, "LDA against r²SCAN+rVV10": {"on_each_member's_sign": {"agree": 3, "disagree": 0}, "on_each_pair's_order": {"agree": 3, "disagree": 0}, "mean_difference": -17.3, "mean_absolute_difference_as_percent_of_the_mean_size": 6.7, "mean_absolute_difference_in_changes_between_members_as_percent_of_their_mean_size": 2.5}}}]}